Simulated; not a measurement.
{"formula": "ZrPt4", "space_group": "Imma", "property": "electric field gradients and quadrupole couplings", "method": {"name": "r²SCAN", "program": "dft", "known_error": "These runs use's own PAW data, which differ from the ground state's."}, "notes": ["The gradients are for atoms at rest. Vzz is the tensor's principal value of largest size. A coupling is the size of eQVzz/h, for the isotope's tabulated quadrupole moment Q (Stone, IAEA, INDC(NDS)-0833, 2021). A site's number counts its element's sites in the structure's order.", "Spin–orbit coupling is left out, which can move the gradients at and beside Pt. In our tests it moved some heavy elements' by next to nothing, and Bi's in Bi₂Se₃ by over half."], "caution": "Some of these results are doubtful; see the notes after them.", "values": {"sites": {"Zr": {"Vzz_1e21_V_per_m2": 2.62, "asymmetry": 0.23, "isotope": "91Zr", "quadrupole_coupling_size_MHz": 11.1, "highest_NQR_line_MHz": 3.3}, "Pt1": {"Vzz_1e21_V_per_m2": -9.59, "asymmetry": 0.29, "Vzz_axis": "at 37° to its shortest bond (to Pt)"}, "Pt2": {"Vzz_1e21_V_per_m2": 10.3, "asymmetry": 0.98}, "Pt3": {"Vzz_1e21_V_per_m2": 8.92, "asymmetry": 0.06, "Vzz_axis": "at 75° to its shortest bond (to Pt)"}}}, "structure": {"cell": {"a": 4.136, "b": 5.62, "c": 14.07}, "sites": [["Zr", "4e", 0, 0.25, 0.3909], ["Pt", "4a", 0, 0, 0], ["Pt", "4e", 0, 0.25, 0.5961], ["Pt", "8h", 0, 0.0086, 0.8084]], "relaxed_in": "r²SCAN", "starting_structure": "a calculated one from the Alexandria database"}, "ground_state": {"method": "r²SCAN", "program": "dft", "energy_above_hull_meV_per_atom": 53, "magnetic_order": "none"}, "notes_on_the_results": {"notes": ["By Löwdin's projections in the DFT code, Pt1's d orbitals hold 8.97 electrons, and dxy + dx²−y² − (dxz + dyz)/2 − dz² is +0.05, with z along the axis of Vzz; Pt2's d orbitals hold 8.98 electrons, and dxy + dx²−y² − (dxz + dyz)/2 − dz² is +0.04, with z along the axis of Vzz; Pt3's d orbitals hold 8.95 electrons, and dxy + dx²−y² − (dxz + dyz)/2 − dz² is −0.02, with z along the axis of Vzz. These counts move charge from anions to cations, so they compare only between sites with like neighbours, and to about 0.03 electron. A positive imbalance makes Vzz more positive, but uneven p orbitals, which aren't counted, often outweigh it.", "The gradient at Pt1, Pt2 and Pt3 is what is left of large parts that cancel.", "At Zr, a coarser mesh of k-points may change the gradient by up to a quarter, or by 0.04 × 10²¹ V/m² where it is small.", "We haven't compared a gradient at Pt1, Pt2 and Pt3 with measurement, so the known error doesn't cover it.", "Where the asymmetry is near 1, Vzz's sign and axis say little.", "The remaining notes are on the crystal's structure and ground state.", "Another structure of this formula, one built by analogy with a form of HfPt₄, in space group P4/mmm, lies 35 meV per atom below the crystal."]}, "run_times": {"this_property": ["r²SCAN single point with electric field gradients (10 atoms, 2,560 k-points): 36 s on 16 vCPUs (Intel Xeon).", "r²SCAN single point with electric field gradients on a coarser k-mesh as a check (10 atoms, 1,125 k-points): 59 s on 4 vCPUs (Intel Xeon).", "r²SCAN single point (10 atoms, 560 k-points): 47 s on 4 vCPUs (Intel Xeon).", "Together these used 17 vCPU-minutes."]}}